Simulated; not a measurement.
{"formula": "RbP4N7", "space_group": "Pnma", "property": "band gap", "method": {"name": "HSE06, without phonons or spin–orbit coupling, but for the values that name the coupling", "program": "dft"}, "notes": ["HSE06's band edges were sought on its k-mesh, at points where the ground state's bands lie at or near their edges, and where its own levels pointed to a narrower gap. So a place that symmetry doesn't fix is usually taken from those bands, and is only rough.", "Coordinates of k are in the reciprocal axes of the conventional cell."], "caution": "The crystal's structure or ground state is in some doubt; see the notes after the results.", "structure": {"cell": {"a": 9.913, "b": 12.34, "c": 4.695}, "sites": [["Rb", "4c", 0.1476, 0.25, 0.2273], ["P", "8d", 0.0885, 0.6301, 0.2143], ["P", "8d", 0.1567, 0.4999, 0.7217], ["N", "4c", 0.3714, 0.25, 0.7967], ["N", "8d", 0.0601, 0.1005, 0.6802], ["N", "8d", 0.1137, 0.6059, 0.8842], ["N", "8d", 0.2004, 0.5439, 0.3863]], "relaxed_in": "r²SCAN", "starting_structure": "a calculated one from the Materials Project"}, "values": {"band_gap_eV": 5.32, "gap_type": "indirect", "valence_top_at": "zone-boundary point k = (0.5, 0, 0.5)", "conduction_bottom_at": "near k = (0, 0, 0.33)", "least_direct_gap_eV": 5.37, "least_direct_gap_at": "near k = (0, 0, 0.35)", "band_gap_with_spin_orbit_eV": 5.32}, "ground_state": {"method": "r²SCAN", "program": "dft", "energy_above_hull_meV_per_atom": 0, "band_gap_eV": 4.44, "magnetic_order": "none"}, "notes_on_the_results": {"notes": ["Spin–orbit coupling doesn't change the gap in r²SCAN on this structure, and so is taken not to change HSE06's.", "The remaining notes are on the crystal's structure and ground state.", "Learned potentials relaxed some other structures of this formula and put them higher, and DFT didn't calculate them, so one may still be lower."], "on_the_method": {"known_error": "In our tests on crystals other than halides to which it gave 4 to 6 eV, HSE06 missed 14 measured band gaps by 0.4 eV on average, nearly always too narrow, and 28 edges of absorption by as much, either way."}}, "run_times": {"this_property": ["HSE06 single point with band energies (48 atoms, 8 k-points, bands at 6 k-points): 54 s on 16 vCPUs (AMD EPYC).", "r²SCAN+SOC single point with band energies (48 atoms, 16 k-points, with a search for the band edges over many further k-points): 43 s on 16 vCPUs (AMD EPYC).", "Together these used 26 vCPU-minutes.", "Of these, the runs added for a study of the band edges with spin–orbit coupling (methods run: r²SCAN+SOC) used 11 vCPU-minutes.", "A calculation may also rest on runs that weren't added for it."]}}